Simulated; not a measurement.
{"formula": "NdVO4", "space_group": "I4_1/amd", "property": "Seebeck coefficient against doping and temperature", "of": {"carriers": "electrons"}, "method": {"name": "Boltzmann equation at a constant relaxation time, on r²SCAN's bands with spin–orbit coupling", "program": "VASP 6.6.1 and BoltzTraP2 26.3.1", "known_error": "In our only tests with gaps over 1 eV in r²SCAN, on three oxides and TiCoSb, whose gaps reach 2.2 eV, it fell short of all 14 measured coefficients, typically by a third."}, "notes": ["The bands are VASP's, with its own PAW files, since our DFT code can't give spin–orbit coupling with the PAW files that we made to hold 4f in the core. So their gap without the coupling can differ from the ground state's.", "BoltzTraP2 interpolated the bands from 112 k-points that symmetry leaves distinct, and misses further points near the edges by about 2 meV.", "Each mass is that of one parabolic band with as many electrons and the same conductivity or Seebeck coefficient.", "The values without an axis are for grains of all orientations side by side.", "While one sign of carrier conducts, the coefficient depends on how the relaxation time changes with energy, and not on its length. The second set of values has scattering in proportion to the density of states, which in doped crystals missed measurements by more, nearly always falling short, and sometimes had the wrong sign.", "The highest power factor is sought among the dopings of 10¹⁷ to 10²¹ per cm³ that give the coefficient the carriers' own sign, and leave the Fermi level within 0.5 eV of the gap.", "Doping only moves the Fermi level in the static crystal's bands, which is crude at 10²¹ per cm³. Phonon drag and polarons are left out, and whether the crystal can be so doped or so heated isn't calculated.", "The remaining notes are on the crystal's structure and ground state.", "Nd is calculated as trivalent, with its 4f electrons held in the core, so their moment and levels are left out. Its PAW file is pslibrary's, regenerated with an added f projector that was set by agreement with VASP.", "The gap in r²SCAN is usually too narrow, but the 4f levels that are left out, above all Pr's and Tb's, can really lie inside a wide gap, and make the real one narrower still."], "values": {"net_doping_per_cm3": [1e+18, 1e+19, 1e+20, 1e+21], "seebeck_coefficient_microvolt_per_K": {"300 K": [-508, -312, -135, -36], "600 K": [-599, -402, -212, -69], "900 K": [-653, -455, -262, -98]}, "seebeck_coefficient_with_scattering_by_density_of_states_microvolt_per_K": {"300 K": [-456, -262, -96, -14], "600 K": [-546, -349, -163, -31], "900 K": [-597, -399, -207, -49]}, "seebeck_coefficient_by_axis_microvolt_per_K": {"a": {"300 K": [-508, -312, -135, -36], "600 K": [-600, -402, -212, -71], "900 K": [-654, -456, -263, -99]}, "c": {"300 K": [-508, -312, -134, -34], "600 K": [-598, -401, -210, -67], "900 K": [-651, -453, -260, -95]}}, "conductivity_over_relaxation_time_1e18_per_ohm_m_s": {"300 K": [0.024, 0.24, 2.4, 20], "600 K": [0.023, 0.23, 2.3, 19], "900 K": [0.022, 0.22, 2.1, 18]}, "conductivity_over_relaxation_time_by_axis_1e18_per_ohm_m_s": {"a": {"300 K": [0.022, 0.22, 2.2, 18], "600 K": [0.021, 0.21, 2.1, 18], "900 K": [0.02, 0.2, 1.9, 17]}, "c": {"300 K": [0.029, 0.29, 2.8, 23], "600 K": [0.027, 0.27, 2.7, 22], "900 K": [0.025, 0.25, 2.5, 21]}}, "fermi_level_above_the_conduction_band_bottom_eV": {"300 K": [-0.09, -0.02, 0.06, 0.29], "600 K": [-0.23, -0.11, 0.02, 0.28], "900 K": [-0.4, -0.22, -0.03, 0.26]}, "conductivity_mass_in_electron_masses": {"300 K": [1.2, 1.2, 1.2, 1.4], "600 K": [1.2, 1.2, 1.2, 1.5], "900 K": [1.3, 1.3, 1.3, 1.6]}, "seebeck_mass_in_electron_masses": {"300 K": [1.1, 1.1, 1.1, 1.2], "600 K": [1.1, 1.1, 1.1, 1.2], "900 K": [1.1, 1.1, 1.2, 1.2]}, "highest_power_factor_over_relaxation_time_1e10_W_per_m_K2_s": {"300 K": 4.3, "600 K": 12, "900 K": 19}, "doping_at_that_power_factor_per_cm3": {"300 K": 1e+20, "600 K": 3e+20, "900 K": 4e+20}, "seebeck_coefficient_at_that_power_factor_microvolt_per_K": {"300 K": -137, "600 K": -140, "900 K": -148}, "gap_of_these_bands_eV": 3.37}, "structure": {"origin_choice": 2, "cell": {"a": 7.362, "c": 6.437}, "sites": [["Nd", "4a", 0, 0.75, 0.125], ["V", "4b", 0, 0.25, 0.375], ["O", "16h", 0, 0.0707, 0.2062]], "relaxed_in": "r²SCAN", "starting_structure": "a measured one from the Crystallography Open Database"}, "ground_state": {"method": "r²SCAN", "program": "our DFT code", "energy_above_hull_meV_per_atom": 0, "magnetic_order_without_4f_moments": "none"}, "notes_on_the_results": {"notes": ["The bands have a gap of 3.37 eV, against a gap of 3.37 eV without spin–orbit coupling. The 4f electrons of Nd are held in the core. That leaves out their moments, which would scatter the carriers, and their levels, which may lie in the gap and trap them.", "Within 0.3 eV of their bottom, the conduction bands have minima at Γ (one valley).", "The remaining notes are on the crystal's structure and ground state.", "An estimate puts this formula's other structure higher. It rests on a stored DFT result in our DFT code's r²SCAN+rVV10, shifted by a fit to the scale of our DFT code's r²SCAN. Only the shift depends on a structure that a learned potential relaxed."]}, "run_times": {"this_property": ["VASP, r²SCAN single point, 2 runs (12 atoms): 47 s (3×3×3 k-mesh, light settings) and 2.0 min (5×5×5 k-mesh) on 4 vCPUs (AMD EPYC).", "VASP, r²SCAN single point with band energies (12 atoms, 45 k-points, bands at 79 k-points): 7.2 min on 4 vCPUs (AMD EPYC).", "VASP, r²SCAN+SOC single point with band energies, 3 runs (12 atoms, 45 k-points): from 4.7 min (bands at 9 k-points) to 21 min (bands at 105 k-points) on 16 vCPUs (AMD EPYC), summing to 36 min.", "BoltzTraP2, band interpolation and Boltzmann transport (12 atoms, 13 bands, 112 irreducible k-points): 3 s on 4 vCPUs (AMD EPYC).", "BoltzTraP2, band interpolation and search for valleys (12 atoms, 13 bands, 112 irreducible k-points): 2 s on 4 vCPUs (AMD EPYC).", "Together these used 10 vCPU-hours."]}}